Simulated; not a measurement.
{"formula": "BaAgCrSe3", "space_group": "P2_1/m", "property": "effective masses", "method": {"name": "r²SCAN without spin–orbit coupling or phonons, as the bare bands' conductivity masses, averaged over each edge's carriers at 300 K", "program": "The DFT code and BoltzTraP2 26.3.1", "known_error": "We have no test on magnets, whose masses depend strongly on the functional."}, "notes": ["A carrier's mass is the harmonic mean over directions.", "The distance to the next band is the least at one k-point, among the states within 0.1 eV of the edge.", "The moments are held in their order, which a real crystal may have lost at 300 K. Another order, even of nearly the same energy, can halve or double a heavy mass.", "The remaining notes are on the crystal's structure and ground state.", "r²SCAN can choose the wrong magnetic order, or give one to a crystal that really has none."], "caution": "Some of these results are doubtful; see the notes after them.", "values": {"electron_mass_mₑ": 2.2, "electron_masses_by_direction_mₑ": {"along b": 1.1, "along c": 2.5, "normal to the bc plane": 26}, "electron_density_of_states_mass_mₑ": 3.0, "effective_density_of_conduction_states_at_300_K_per_cm3": 1.3e+20, "distance_to_the_next_conduction_band_of_its_spin_eV": 0.04, "hole_mass_mₑ": 0.73, "hole_masses_by_direction_mₑ": {"along b": 0.3, "at 9° from the normal to the bc plane": 1.7, "at 9° from c": 5.7}, "hole_density_of_states_mass_mₑ": 1.1, "effective_density_of_valence_states_at_300_K_per_cm3": 3e+19, "distance_to_the_next_valence_band_of_its_spin_eV": 0.05}, "structure": {"cell": {"a": 7.901, "b": 4.066, "c": 9.537, "beta": 108.36}, "sites": [["Ag", "2e", 0.0837, 0.25, 0.0969], ["Ba", "2e", 0.2321, 0.25, 0.7718], ["Cr", "2e", 0.672, 0.25, 0.6456], ["Se", "2e", 0.1173, 0.25, 0.3773], ["Se", "2e", 0.5412, 0.25, 0.3702], ["Se", "2e", 0.7127, 0.25, 0.9387]], "relaxed_in": "r²SCAN", "starting_structure": "a calculated one from the Open Quantum Materials Database"}, "ground_state": {"method": "r²SCAN", "program": "dft", "energy_above_hull_meV_per_atom": 52, "magnetic_order": "antiferromagnetic", "kind_of_order_is_decided_in_this_method": false}, "notes_on_the_results": {"notes": ["The gap of these bands, 0.70 eV, is well under HSE06's, 1.19, but HSE06 can overstate the gaps of such compounds, so either may be the nearer.", "The magnetic cell is twice as large as the crystal's primitive cell. That folds the bands, so the next band can be the same one, brought from another wavevector.", "The remaining notes are on the crystal's structure and ground state.", "The magnetic order is undecided, since the lowest states are too close to rank with confidence.", "The gap depends on the order: in r²SCAN and on the same k-points, another state, with a net moment of 3.0 μB per formula unit, has a gap that is 0.11 eV narrower.", "Without a U, the gap in r²SCAN of a compound with moments on an open d shell can be several times too narrow."]}, "run_times": {"this_property": ["r²SCAN single point with band energies, 6 runs (24 atoms, 72 k-points, spin-polarised): from 53 s (bands at 32 k-points) to 5.5 min (bands at 320 k-points) on 16 vCPUs (AMD EPYC), summing to 16 min.", "BoltzTraP2, band interpolation and Boltzmann transport (24 atoms, 14 bands, 706 irreducible k-points): 15 s on 4 vCPUs (AMD EPYC).", "Together these used 4.4 vCPU-hours."]}}